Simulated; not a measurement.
{"formula": "SiC", "space_group": "P6_3mc", "property": "point defect", "of": {"defect": "interstitial H"}, "method": {"name": "r²SCAN supercell at one k-point, searched from several starting structures in PBEsol, corrected for its size, and set against HSE06's band edges, with the energies of the states that are stable or nearly so from a larger supercell of 304 atoms", "program": "VASP 6.6.1, with our DFT code for the band edges and the permittivity, and pydefect 0.10.1 for the correction", "known_error": "Hydrogen's levels were 0.07 eV from measured ones on average in eight semiconductors; formation energies were 0.5 eV off for Schottky and Frenkel pairs, nearly all in halides, and a like calculation of neutral oxygen vacancies was 0.8 eV off; those tests had no larger supercell."}, "notes": ["Charges from +1 to −1 were calculated, in a supercell of 144 atoms whose images lie 9.2 Å apart. There, at one mean-value k-point, away from Γ, VASP relaxed 27 defect structures with PBEsol, and then, with r²SCAN, the best at each charge that the defect held. A relaxation stops, often at its first step in the second functional, once it is predicted to gain under 4 meV more in the first or 8 meV in the second, and that gain is counted. One that runs out of steps may have up to 50 meV left. The size correction (after Kumagai and Oba) uses a static permittivity of 9.8 to 10.1 by axis.", "H₂ is taken as no richer than at 1000 K and 1 bar, and all else is at 0 K.", "Only its likeliest places were calculated, so a lower one may have been missed. Only the nearest neighbours are listed, so longer bonds may be left out. HSE06 often makes so wide a gap too narrow, by a few tenths of an eV or, in the widest, by over 2 eV, so levels may lie further from one edge or both than is given, and one just inside the true gap may be missed. The edges' error also passes into the formation energies of charged states, and of those with a shallow or localised carrier.", "The remaining notes are on the crystal's structure and ground state.", "The gap in r²SCAN is typically 20 to 30% too narrow, by our tests."], "caution": "The crystal's structure or ground state is in some doubt; see the notes after the results.", "structure": {"cell": {"a": 3.079, "c": 20.137}, "sites": [["Si", "2a", 0, 0, 0], ["Si", "2b", "1/3", "2/3", 0.1249], ["Si", "2b", "1/3", "2/3", 0.3751], ["Si", "2b", "1/3", "2/3", 0.75], ["C", "2a", 0, 0, 0.0938], ["C", "2b", "1/3", "2/3", 0.2186], ["C", "2b", "1/3", "2/3", 0.4688], ["C", "2b", "1/3", "2/3", 0.844]], "relaxed_in": "r²SCAN", "starting_structure": "a measured one from the Crystallography Open Database"}, "values": {"host_band_gap_eV": 2.66, "stable_charges": [1, -1], "transition_levels": [{"charges": "+1/-1", "above_valence_band_eV": 1.79, "below_conduction_band_eV": 0.86}], "formation_energy_with_fermi_level_at_valence_band_top_eV": {"+1": 1.3, "0": 3.72, "-1": 4.88}, "formation_energy_with_fermi_level_in_mid_gap_eV": 2.62, "growth_for_these_energies": {"favours_the_defect": "most", "chemical_potentials_from_elements_at_0_K_eV": {"H": -0.71}, "in_equilibrium_with": ["H₂ gas at 1000 K and 1 bar"]}}, "ground_state": {"method": "r²SCAN", "program": "our DFT code", "energy_above_hull_meV_per_atom": 0, "magnetic_order": "none"}, "notes_on_the_results": {"notes": ["Aligned by the mean electrostatic potential, HSE06's valence-band top lies 0.49 eV below r²SCAN's, and its conduction-band bottom 0.02 eV above r²SCAN's, whose gap is 2.14 eV with the supercell's settings. Unless it is said below, a deep level stays put while those edges move, so its depth changes by that edge's shift.", "With r²SCAN, VASP also relaxed the states that are stable or nearly so in a larger supercell, of 304 atoms whose images lie 13.4 Å apart, and corrected them likewise. That changed their energies by +0.03 eV at +1, +0.01 eV at 0 and 0.00 eV at −1. The results include those changes, while the structures and any other state's energy are the first cell's. Counting from the valence-band top, the first cell alone gave (+1/−1) at 1.81 eV.", "The level (+1/−1) takes more than one electron at once (negative U), and there the charge 0 lies 0.63 eV higher.", "At a charge of +1, it has 1 C at 1.11 Å. At a charge of −1, it has 4 Si at 1.78 to 1.82 Å.", "The remaining notes are on the crystal's structure and ground state.", "One structure of this formula that might lie lower, SiC (a second form in space group R3m, with 98 atoms in its primitive cell), went uncalculated, so the energy above the hull may be too low."]}, "run_times": {"this_property": ["Our DFT code, r²SCAN single point (16 atoms, 128 k-points): 8 s on 4 vCPUs (AMD EPYC).", "Our DFT code, HSE06 single point (16 atoms, 128 k-points): 29 s on 16 vCPUs (AMD EPYC).", "Our DFT code, r²SCAN single point with band energies (16 atoms, 200 k-points, bands at 4 k-points): 8 s on 4 vCPUs (AMD EPYC).", "Our DFT code, r²SCAN DFPT Γ-point phonons, permittivity and Born charges with their ground state (16 atoms, 128 k-points, further k-points of its own for the field's response): 30 s on 16 vCPUs (AMD EPYC).", "pydefect, finite-size charge corrections, 28 runs: 2 to 5 s each on 4 vCPUs, summing to 81 s.", "Its runs, timed or not, include those on the perfect crystal, and any on an element, but not those behind its hull of competing phases."]}}